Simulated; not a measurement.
{"formula": "Pb2AuI7", "space_group": "P-1", "property": "Seebeck coefficient against doping and temperature", "of": {"carriers": "holes"}, "method": {"name": "Boltzmann equation at a constant relaxation time, on HSE06's bands with spin–orbit coupling, as our own script fitted them to its levels and r²SCAN's", "program": "The DFT code and BoltzTraP2 26.3.1", "known_error": "In our tests on 16 doped crystals with gaps under 1 eV in r²SCAN, it missed 66 measured coefficients by 20 μV/K in the median, and nine in ten by under 70. Our checks add no k-points between the lines that a note describes, so a value can occasionally be off by several times what they show, above all where many bands cross near an edge, as in a supercell."}, "notes": ["Each mass is that of one parabolic band with as many holes and the same conductivity or Seebeck coefficient. Those are of the holes alone, and count the undoped crystal's own among them.", "The values without an axis are for grains of all orientations side by side. In so low a symmetry the axes are the conductivity's principal ones, which are found anew at each doping and temperature.", "While one sign of carrier conducts, the coefficient depends on how the relaxation time changes with energy, and not on its length. The second set of values has scattering in proportion to the density of states, which in doped crystals missed measurements by more, nearly always falling short, and sometimes had the wrong sign.", "The highest power factor is sought among the dopings of 10¹⁷ to 10²¹ per cm³ that give the coefficient the carriers' own sign, and leave the Fermi level within 0.5 eV of the gap.", "Doping only moves the Fermi level in the static crystal's bands, which is crude at 10²¹ per cm³. Phonon drag and polarons are left out, and whether the crystal can be so doped or so heated isn't calculated.", "The remaining notes are on the crystal's structure and ground state.", "With spin–orbit coupling a gap in r²SCAN+rVV10 is usually too narrow, so it needn't be nearer the real one than the gap without."], "caution": "Some of these results are doubtful; see the notes after them.", "structure": {"cell": {"a": 4.53, "b": 7.454, "c": 12.251, "alpha": 76.01, "beta": 84.22, "gamma": 73.19}, "sites": [["Pb", "2i", 0.3413, 0.2267, 0.6415], ["Au", "1a", 0, 0, 0], ["I", "1b", 0, 0, 0.5], ["I", "2i", 0.0197, 0.8997, 0.8045], ["I", "2i", 0.2367, 0.2904, 0.9049], ["I", "2i", 0.3007, 0.4634, 0.3629]], "relaxed_in": "r²SCAN+rVV10", "starting_structure": "a calculated one from the Open Quantum Materials Database"}, "values": {"net_doping_per_cm3": [1e+18, 1e+19, 1e+20, 1e+21], "seebeck_coefficient_microvolt_per_K": {"300 K": [608, 410, 218, 79], "600 K": [702, 504, 308, 130], "900 K": [646, 550, 353, 163]}, "seebeck_coefficient_with_scattering_by_density_of_states_microvolt_per_K": {"300 K": [563, 365, 170, 29], "600 K": [642, 444, 248, 78], "900 K": [581, 495, 299, 115]}, "seebeck_coefficient_by_axis_microvolt_per_K": {"best conducting": {"300 K": [596, 398, 205, 69], "600 K": [685, 487, 292, 115], "900 K": [550, 531, 336, 145]}, "second": {"300 K": [612, 414, 221, 76], "600 K": [703, 505, 309, 132], "900 K": [725, 553, 356, 167]}, "third": {"300 K": [663, 465, 272, 112], "600 K": [750, 552, 354, 161], "900 K": [772, 588, 390, 194]}}, "conductivity_over_relaxation_time_1e18_per_ohm_m_s": {"300 K": [0.021, 0.21, 2.0, 15], "600 K": [0.016, 0.16, 1.6, 13], "900 K": [0.014, 0.13, 1.3, 11]}, "conductivity_over_relaxation_time_by_axis_1e18_per_ohm_m_s": {"best conducting": {"300 K": [0.037, 0.37, 3.5, 22], "600 K": [0.026, 0.25, 2.5, 19], "900 K": [0.021, 0.19, 1.8, 15]}, "second": {"300 K": [0.019, 0.19, 1.9, 14], "600 K": [0.015, 0.15, 1.5, 12], "900 K": [0.013, 0.12, 1.2, 11]}, "third": {"300 K": [0.0066, 0.067, 0.7, 8.8], "600 K": [0.008, 0.08, 0.81, 8.4], "900 K": [0.0081, 0.078, 0.78, 7.6]}}, "undoped_seebeck_coefficient_microvolt_per_K": {"600 K": -406, "900 K": -295}, "undoped_seebeck_coefficient_with_scattering_by_density_of_states_microvolt_per_K": {"600 K": -372, "900 K": -360}, "undoped_seebeck_coefficient_by_axis_microvolt_per_K": {"best conducting": {"600 K": -717, "900 K": -531}, "second": {"600 K": 752, "900 K": 561}, "third": {"600 K": 862, "900 K": 699}}, "undoped_conductivity_over_relaxation_time_1e18_per_ohm_m_s": {"600 K": 7.1e-05, "900 K": 0.007}, "undoped_conductivity_over_relaxation_time_by_axis_1e18_per_ohm_m_s": {"best conducting": {"600 K": 0.00017, "900 K": 0.017}, "second": {"600 K": 2.9e-05, "900 K": 0.0027}, "third": {"600 K": 1.5e-05, "900 K": 0.0016}}, "undoped_carriers_of_each_sign_per_cm3": {"600 K": 1500000000000000.0, "900 K": 1.8e+17}, "fermi_level_below_the_valence_band_top_eV": {"300 K": [-0.12, -0.06, 0.0, 0.11], "600 K": [-0.31, -0.19, -0.06, 0.09], "900 K": [-0.51, -0.33, -0.15, 0.05]}, "conductivity_mass_in_electron_masses": {"300 K": [1.3, 1.3, 1.4, 1.9], "600 K": [1.7, 1.7, 1.8, 2.1], "900 K": [2.2, 2.2, 2.2, 2.6]}, "seebeck_mass_in_electron_masses": {"300 K": [2.4, 2.4, 2.4, 2.8], "600 K": [2.5, 2.5, 2.5, 2.5], "900 K": [2.4, 2.4, 2.4, 2.3]}, "highest_power_factor_over_relaxation_time_1e10_W_per_m_K2_s": {"300 K": 11, "600 K": 24, "900 K": 30}, "doping_at_that_power_factor_per_cm3": {"300 K": 3e+20, "600 K": 6e+20, "900 K": 8e+20}, "seebeck_coefficient_at_that_power_factor_microvolt_per_K": {"300 K": 143, "600 K": 166, "900 K": 182}, "gap_of_these_bands_eV": 1.29}, "ground_state": {"method": "r²SCAN+rVV10", "program": "dft", "energy_above_hull_meV_per_atom": 0, "magnetic_order": "none"}, "notes_on_the_results": {"notes": ["The bands are r²SCAN's, corrected by a fit to HSE06's own levels at 52 k-points. Near the edges the fit misses a point that is left out of it by about 8 meV, on average.", "The bands have a gap of 1.29 eV, against a gap of 0.89 eV in r²SCAN with spin–orbit coupling.", "Within 0.3 eV of their top, the valence bands have maxima at Γ (one valley), at the zone-boundary point k = (0.5, 0, 0) (one valley, 0.07 eV lower), at the zone-boundary point k = (0, 0.5, 0) (one valley, 0.11 eV lower), at the zone-boundary point k = (0, 0, 0.5) (one valley, 0.18 eV lower) and further off at other points. Here k is in the reciprocal axes of the conventional cell. Valleys with a barrier of under 15 meV between them count as one. Where two bands cross, the interpolation can make the crossing look like a valley.", "The sums count the calculated bands' states within 1.2 eV of the band edges, with BoltzTraP2's limit on the Fermi function's argument (fd._FD_XMAX) set to 60. For the second set, our script finds the mean squared velocity at each energy in bins of 0.005 meV, on up to eight randomly shifted k-meshes.", "BoltzTraP2 interpolated the bands from 2,104 k-points that symmetry leaves distinct, and misses further points near the edges by about 1 meV. The crystal's lattice planes lie up to 11.9 Å apart, so each k-point near a band edge was put on a line of 12 across the zone, at right angles to those planes. As a check, the sums were repeated with lines of half as many, and with a Fourier series that is smoother from one line to the next, each time with other random shifts. That changes the given tables of Seebeck coefficients and conductivities by 2% or less, with a coefficient's size taken as at least 86 μV/K and at most 500.", "The undoped crystal's own electrons and holes change the coefficient by 10 μV/K or more up to 10¹⁸ per cm³ at 900 K, and the second set's often at heavier doping and lower temperature too. Those values hang on the gap, and on giving electrons and holes the same relaxation time.", "The undoped values hang on the gap, and the coefficient above all on the assumption that electrons and holes have the same relaxation time. At 600 K they hold only for a perfect crystal, since a real one's defects can outnumber so few carriers. At 300 K so few carriers cross the gap that they aren't given.", "The remaining notes are on the crystal's structure and ground state.", "In our tests on compounds of Rh, Ir, Pd, Pt or Au with oxygen or a halogen, so narrow a gap in r²SCAN+rVV10 was typically 45 to 65% narrower than HSE06's, which may itself be too wide."]}, "run_times": {"this_property": ["r²SCAN single point (10 atoms, 30 k-points): 17 s on 4 vCPUs (AMD EPYC).", "r²SCAN single point (10 atoms, 120 k-points): 14 s on 16 vCPUs (AMD EPYC).", "r²SCAN single point with band energies, 2 runs (10 atoms, 30 k-points): 16 s (bands at 98 k-points) and 21 s (bands at 131 k-points) on 16 vCPUs (AMD EPYC).", "r²SCAN+SOC single point with band energies, 11 runs (10 atoms, 30 k-points): from 12 s (bands at 10 k-points) to 84 s (bands at 77 k-points) on 16 vCPUs, summing to 8.7 min.", "Gaussian-process model of a hybrid's correction to the bands, 4 runs: 4 to 8 s each on 4 vCPUs (AMD EPYC), summing to 22 s.", "HSE06+SOC single point with band energies, 6 runs (10 atoms, 16 k-points, light settings): from 92 s (bands at 9 k-points) to 2.6 min (bands at 6 k-points) on 32 vCPUs (Intel Xeon), summing to 12 min.", "r²SCAN+SOC single point with band energies, 16 runs (10 atoms, 30 k-points): from 75 s (bands at 94 k-points) to 3.1 min (bands at 95 k-points) on 16 vCPUs (Intel Xeon), summing to 30 min.", "BoltzTraP2, band interpolation and Boltzmann transport, 3 runs (10 atoms, 9 bands): from 46 s (1,759 irreducible k-points) to 56 s (2,104 irreducible k-points) on 4 vCPUs (AMD EPYC), summing to 2.6 min.", "BoltzTraP2, band interpolation and search for valleys (10 atoms, 9 bands, 605 irreducible k-points): 13 s on 4 vCPUs (AMD EPYC).", "Together these used 17 vCPU-hours."]}}